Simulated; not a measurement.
{"series": "on β-Si₃N₄(0001) with 6.0 NH₂ and 6.0 NH per nm²: first SiH₂L₂ binds at N–H and loses L as HL; and in this step NH₃ replaces the grafted group's L with NH₂, releasing HL", "what_changes": "the ligand L", "about": "These values are gathered from the members' own records, and the series may have further members that aren't given here. A pair of members is compared in the methods that have both. The methods disagree on it if two put it in opposite orders, each by more than any stated margin, and it's otherwise too close to tell if one is within that margin. Signs are counted likewise. A percentage is null where the mean size is within the margin. Agreement between methods doesn't show that they're right.", "quantities": [{"quantity": "the barrier from the lowest earlier minimum on the surface to the saddle, in eV", "methods_and_checks": ["Plane-wave PAW DFT on slabs in VASP 6.6.1, with no zero-point terms. A learned potential proposed the structures, r²SCAN+rVV10 converged them, and any other method is a single point on those. This sort of step missed our check against measurements. Against 4 measured apparent activation energies, of silanes with silica's OH and of water with Al–CH₃, with zero-point terms added, r²SCAN+rVV10 was off by 0.27 eV on average (31% of their mean size), and too low in 2. On the same structures the error was 0.26 eV (30%) in HSE06-D3(BJ), 0.28 eV (33%) in rev-vdW-DF2, 0.48 eV (56%) in RPBE. Of 5 differences over 0.3 eV between those cases, r²SCAN+rVV10 had the right sign in 3, and was off by 0.45 eV (55%) on average. One reference was measured in supercritical CO₂, and one is our slope through two measured rates. No barrier of a metal precursor, or on a nitride, was checked. As a rough test of energies, one molecule's ligand exchanges in r²SCAN+rVV10 released this share of a whole cycle's measured heat, which includes the film's condensation: 72% for Al₂O₃. These checks, and any counts of repeated searches, are from calculations in our DFT code, another code. On our DFT code's structures for 81 cases, VASP's barriers and energies differed from that code's by a mean 0.016 eV in r²SCAN+rVV10 (1.4% of their mean size), by 0.009 eV or less in HSE06-D3(BJ) and RPBE (under 1%), and by 0.031 eV in rev-vdW-DF2 (3%). In the 38 quickest of 64 cases that were repeated whole, r²SCAN+rVV10's values differed by a median 0.013 eV (1%). But three of those searches ended with another path or site, and had values up to fourfold, or 1.5 eV, apart. RPBE has no dispersion term, so can put a state that dispersion binds, as it does a large adsorbed molecule, far too high. The methods' agreement is therefore also counted without it. A value “on a cluster” is a hybrid's on the slab, corrected to the named method on a cluster that is cut from it, and so isn't independent of that hybrid's."], "members": [{"member": "NMe₂", "r²SCAN+rVV10": 1.4, "CCSD(T) on a cluster": 1.58, "HSE06-D3(BJ)": 1.46, "rev-vdW-DF2": 1.35, "RPBE": 1.61, "ωB97M-V on a cluster": 1.55}, {"member": "SiH₃", "r²SCAN+rVV10": 1.18, "CCSD(T) on a cluster": 1.31, "HSE06-D3(BJ)": 1.14, "rev-vdW-DF2": 1.13, "RPBE": 1.26, "ωB97M-V on a cluster": 1.23}], "agreement": {"margin": 0.03, "all methods but CCSD(T) on a cluster and RPBE and ωB97M-V on a cluster": {"on_each_member's_sign": {"agree": 2, "disagree": 0}, "on_each_pair's_order": {"agree": 1, "disagree": 0}}, "all methods": {"on_each_member's_sign": {"agree": 2, "disagree": 0}, "on_each_pair's_order": {"agree": 1, "disagree": 0}}, "HSE06-D3(BJ) against r²SCAN+rVV10": {"on_each_member's_sign": {"agree": 2, "disagree": 0}, "on_each_pair's_order": {"agree": 1, "disagree": 0}, "mean_difference": 0.01, "mean_absolute_difference_as_percent_of_the_mean_size": 3.9, "mean_absolute_difference_in_changes_between_members_as_percent_of_their_mean_size": 45.5}, "rev-vdW-DF2 against r²SCAN+rVV10": {"on_each_member's_sign": {"agree": 2, "disagree": 0}, "on_each_pair's_order": {"agree": 1, "disagree": 0}, "mean_difference": -0.05, "mean_absolute_difference_as_percent_of_the_mean_size": 3.9, "mean_absolute_difference_in_changes_between_members_as_percent_of_their_mean_size": 0.0}, "CCSD(T) on a cluster against r²SCAN+rVV10": {"on_each_member's_sign": {"agree": 2, "disagree": 0}, "on_each_pair's_order": {"agree": 1, "disagree": 0}, "mean_difference": 0.155, "mean_absolute_difference_as_percent_of_the_mean_size": 12.0, "mean_absolute_difference_in_changes_between_members_as_percent_of_their_mean_size": 22.7}, "RPBE against r²SCAN+rVV10": {"on_each_member's_sign": {"agree": 2, "disagree": 0}, "on_each_pair's_order": {"agree": 1, "disagree": 0}, "mean_difference": 0.145, "mean_absolute_difference_as_percent_of_the_mean_size": 11.2, "mean_absolute_difference_in_changes_between_members_as_percent_of_their_mean_size": 59.1}, "ωB97M-V on a cluster against r²SCAN+rVV10": {"on_each_member's_sign": {"agree": 2, "disagree": 0}, "on_each_pair's_order": {"agree": 1, "disagree": 0}, "mean_difference": 0.1, "mean_absolute_difference_as_percent_of_the_mean_size": 7.8, "mean_absolute_difference_in_changes_between_members_as_percent_of_their_mean_size": 45.5}}}, {"quantity": "the largest rise on the whole way from the reactants to the products, any desorption included, in eV", "methods_and_checks": ["Plane-wave PAW DFT on slabs in VASP 6.6.1, with no zero-point terms. A learned potential proposed the structures, r²SCAN+rVV10 converged them, and any other method is a single point on those. This sort of step missed our check against measurements. Against 4 measured apparent activation energies, of silanes with silica's OH and of water with Al–CH₃, with zero-point terms added, r²SCAN+rVV10 was off by 0.27 eV on average (31% of their mean size), and too low in 2. On the same structures the error was 0.26 eV (30%) in HSE06-D3(BJ), 0.28 eV (33%) in rev-vdW-DF2, 0.48 eV (56%) in RPBE. Of 5 differences over 0.3 eV between those cases, r²SCAN+rVV10 had the right sign in 3, and was off by 0.45 eV (55%) on average. One reference was measured in supercritical CO₂, and one is our slope through two measured rates. No barrier of a metal precursor, or on a nitride, was checked. As a rough test of energies, one molecule's ligand exchanges in r²SCAN+rVV10 released this share of a whole cycle's measured heat, which includes the film's condensation: 72% for Al₂O₃. These checks, and any counts of repeated searches, are from calculations in our DFT code, another code. On our DFT code's structures for 81 cases, VASP's barriers and energies differed from that code's by a mean 0.016 eV in r²SCAN+rVV10 (1.4% of their mean size), by 0.009 eV or less in HSE06-D3(BJ) and RPBE (under 1%), and by 0.031 eV in rev-vdW-DF2 (3%). In the 38 quickest of 64 cases that were repeated whole, r²SCAN+rVV10's values differed by a median 0.013 eV (1%). But three of those searches ended with another path or site, and had values up to fourfold, or 1.5 eV, apart. RPBE has no dispersion term, so can put a state that dispersion binds, as it does a large adsorbed molecule, far too high. The methods' agreement is therefore also counted without it. A value “on a cluster” is a hybrid's on the slab, corrected to the named method on a cluster that is cut from it, and so isn't independent of that hybrid's."], "members": [{"member": "NMe₂", "r²SCAN+rVV10": 1.4, "CCSD(T) on a cluster": 1.58, "HSE06-D3(BJ)": 1.46, "rev-vdW-DF2": 1.35, "RPBE": 1.61, "ωB97M-V on a cluster": 1.55}, {"member": "SiH₃", "r²SCAN+rVV10": 1.18, "CCSD(T) on a cluster": 1.31, "HSE06-D3(BJ)": 1.14, "rev-vdW-DF2": 1.13, "RPBE": 1.4, "ωB97M-V on a cluster": 1.23}], "agreement": {"margin": 0.03, "all methods but CCSD(T) on a cluster and RPBE and ωB97M-V on a cluster": {"on_each_member's_sign": {"agree": 2, "disagree": 0}, "on_each_pair's_order": {"agree": 1, "disagree": 0}}, "all methods": {"on_each_member's_sign": {"agree": 2, "disagree": 0}, "on_each_pair's_order": {"agree": 1, "disagree": 0}}, "HSE06-D3(BJ) against r²SCAN+rVV10": {"on_each_member's_sign": {"agree": 2, "disagree": 0}, "on_each_pair's_order": {"agree": 1, "disagree": 0}, "mean_difference": 0.01, "mean_absolute_difference_as_percent_of_the_mean_size": 3.9, "mean_absolute_difference_in_changes_between_members_as_percent_of_their_mean_size": 45.5}, "rev-vdW-DF2 against r²SCAN+rVV10": {"on_each_member's_sign": {"agree": 2, "disagree": 0}, "on_each_pair's_order": {"agree": 1, "disagree": 0}, "mean_difference": -0.05, "mean_absolute_difference_as_percent_of_the_mean_size": 3.9, "mean_absolute_difference_in_changes_between_members_as_percent_of_their_mean_size": 0.0}, "CCSD(T) on a cluster against r²SCAN+rVV10": {"on_each_member's_sign": {"agree": 2, "disagree": 0}, "on_each_pair's_order": {"agree": 1, "disagree": 0}, "mean_difference": 0.155, "mean_absolute_difference_as_percent_of_the_mean_size": 12.0, "mean_absolute_difference_in_changes_between_members_as_percent_of_their_mean_size": 22.7}, "RPBE against r²SCAN+rVV10": {"on_each_member's_sign": {"agree": 2, "disagree": 0}, "on_each_pair's_order": {"agree": 1, "disagree": 0}, "mean_difference": 0.215, "mean_absolute_difference_as_percent_of_the_mean_size": 16.7, "mean_absolute_difference_in_changes_between_members_as_percent_of_their_mean_size": 4.5}, "ωB97M-V on a cluster against r²SCAN+rVV10": {"on_each_member's_sign": {"agree": 2, "disagree": 0}, "on_each_pair's_order": {"agree": 1, "disagree": 0}, "mean_difference": 0.1, "mean_absolute_difference_as_percent_of_the_mean_size": 7.8, "mean_absolute_difference_in_changes_between_members_as_percent_of_their_mean_size": 45.5}}}, {"quantity": "the saddle's energy from the gas, in eV", "methods_and_checks": ["Plane-wave PAW DFT on slabs in VASP 6.6.1, with no zero-point terms. A learned potential proposed the structures, r²SCAN+rVV10 converged them, and any other method is a single point on those. This sort of step missed our check against measurements. Against 4 measured apparent activation energies, of silanes with silica's OH and of water with Al–CH₃, with zero-point terms added, r²SCAN+rVV10 was off by 0.27 eV on average (31% of their mean size), and too low in 2. On the same structures the error was 0.26 eV (30%) in HSE06-D3(BJ), 0.28 eV (33%) in rev-vdW-DF2, 0.48 eV (56%) in RPBE. Of 5 differences over 0.3 eV between those cases, r²SCAN+rVV10 had the right sign in 3, and was off by 0.45 eV (55%) on average. One reference was measured in supercritical CO₂, and one is our slope through two measured rates. No barrier of a metal precursor, or on a nitride, was checked. As a rough test of energies, one molecule's ligand exchanges in r²SCAN+rVV10 released this share of a whole cycle's measured heat, which includes the film's condensation: 72% for Al₂O₃. These checks, and any counts of repeated searches, are from calculations in our DFT code, another code. On our DFT code's structures for 81 cases, VASP's barriers and energies differed from that code's by a mean 0.016 eV in r²SCAN+rVV10 (1.4% of their mean size), by 0.009 eV or less in HSE06-D3(BJ) and RPBE (under 1%), and by 0.031 eV in rev-vdW-DF2 (3%). In the 38 quickest of 64 cases that were repeated whole, r²SCAN+rVV10's values differed by a median 0.013 eV (1%). But three of those searches ended with another path or site, and had values up to fourfold, or 1.5 eV, apart. RPBE has no dispersion term, so can put a state that dispersion binds, as it does a large adsorbed molecule, far too high. The methods' agreement is therefore also counted without it. A value “on a cluster” is a hybrid's on the slab, corrected to the named method on a cluster that is cut from it, and so isn't independent of that hybrid's."], "members": [{"member": "NMe₂", "r²SCAN+rVV10": 1.13, "CCSD(T) on a cluster": 1.31, "HSE06-D3(BJ)": 1.17, "rev-vdW-DF2": 1.08, "RPBE": 1.55, "ωB97M-V on a cluster": 1.28}, {"member": "SiH₃", "r²SCAN+rVV10": 0.82, "CCSD(T) on a cluster": 0.98, "HSE06-D3(BJ)": 0.8, "rev-vdW-DF2": 0.83, "RPBE": 1.4, "ωB97M-V on a cluster": 0.87}], "agreement": {"margin": 0.03, "all methods but CCSD(T) on a cluster and RPBE and ωB97M-V on a cluster": {"on_each_member's_sign": {"agree": 2, "disagree": 0}, "on_each_pair's_order": {"agree": 1, "disagree": 0}}, "all methods": {"on_each_member's_sign": {"agree": 2, "disagree": 0}, "on_each_pair's_order": {"agree": 1, "disagree": 0}}, "HSE06-D3(BJ) against r²SCAN+rVV10": {"on_each_member's_sign": {"agree": 2, "disagree": 0}, "on_each_pair's_order": {"agree": 1, "disagree": 0}, "mean_difference": 0.01, "mean_absolute_difference_as_percent_of_the_mean_size": 3.1, "mean_absolute_difference_in_changes_between_members_as_percent_of_their_mean_size": 19.4}, "rev-vdW-DF2 against r²SCAN+rVV10": {"on_each_member's_sign": {"agree": 2, "disagree": 0}, "on_each_pair's_order": {"agree": 1, "disagree": 0}, "mean_difference": -0.02, "mean_absolute_difference_as_percent_of_the_mean_size": 3.1, "mean_absolute_difference_in_changes_between_members_as_percent_of_their_mean_size": 19.4}, "CCSD(T) on a cluster against r²SCAN+rVV10": {"on_each_member's_sign": {"agree": 2, "disagree": 0}, "on_each_pair's_order": {"agree": 1, "disagree": 0}, "mean_difference": 0.17, "mean_absolute_difference_as_percent_of_the_mean_size": 17.4, "mean_absolute_difference_in_changes_between_members_as_percent_of_their_mean_size": 6.5}, "RPBE against r²SCAN+rVV10": {"on_each_member's_sign": {"agree": 2, "disagree": 0}, "on_each_pair's_order": {"agree": 1, "disagree": 0}, "mean_difference": 0.5, "mean_absolute_difference_as_percent_of_the_mean_size": 51.3, "mean_absolute_difference_in_changes_between_members_as_percent_of_their_mean_size": 51.6}, "ωB97M-V on a cluster against r²SCAN+rVV10": {"on_each_member's_sign": {"agree": 2, "disagree": 0}, "on_each_pair's_order": {"agree": 1, "disagree": 0}, "mean_difference": 0.1, "mean_absolute_difference_as_percent_of_the_mean_size": 10.3, "mean_absolute_difference_in_changes_between_members_as_percent_of_their_mean_size": 32.3}}}, {"quantity": "the adsorption energy, in eV", "methods_and_checks": ["Plane-wave PAW DFT on slabs in VASP 6.6.1, with no zero-point terms. A learned potential proposed the structures, r²SCAN+rVV10 converged them, and any other method is a single point on those. This sort of step missed our check against measurements. Against 4 measured apparent activation energies, of silanes with silica's OH and of water with Al–CH₃, with zero-point terms added, r²SCAN+rVV10 was off by 0.27 eV on average (31% of their mean size), and too low in 2. On the same structures the error was 0.26 eV (30%) in HSE06-D3(BJ), 0.28 eV (33%) in rev-vdW-DF2, 0.48 eV (56%) in RPBE. Of 5 differences over 0.3 eV between those cases, r²SCAN+rVV10 had the right sign in 3, and was off by 0.45 eV (55%) on average. One reference was measured in supercritical CO₂, and one is our slope through two measured rates. No barrier of a metal precursor, or on a nitride, was checked. As a rough test of energies, one molecule's ligand exchanges in r²SCAN+rVV10 released this share of a whole cycle's measured heat, which includes the film's condensation: 72% for Al₂O₃. These checks, and any counts of repeated searches, are from calculations in our DFT code, another code. On our DFT code's structures for 81 cases, VASP's barriers and energies differed from that code's by a mean 0.016 eV in r²SCAN+rVV10 (1.4% of their mean size), by 0.009 eV or less in HSE06-D3(BJ) and RPBE (under 1%), and by 0.031 eV in rev-vdW-DF2 (3%). In the 38 quickest of 64 cases that were repeated whole, r²SCAN+rVV10's values differed by a median 0.013 eV (1%). But three of those searches ended with another path or site, and had values up to fourfold, or 1.5 eV, apart. RPBE has no dispersion term, so can put a state that dispersion binds, as it does a large adsorbed molecule, far too high. The methods' agreement is therefore also counted without it. A value “on a cluster” is a hybrid's on the slab, corrected to the named method on a cluster that is cut from it, and so isn't independent of that hybrid's."], "members": [{"member": "NMe₂", "r²SCAN+rVV10": -0.28, "CCSD(T) on a cluster": -0.27, "HSE06-D3(BJ)": -0.29, "rev-vdW-DF2": -0.27, "RPBE": -0.07, "ωB97M-V on a cluster": -0.27}, {"member": "SiH₃", "r²SCAN+rVV10": -0.36, "CCSD(T) on a cluster": -0.33, "HSE06-D3(BJ)": -0.34, "rev-vdW-DF2": -0.3, "RPBE": 0.14, "ωB97M-V on a cluster": -0.36}], "agreement": {"margin": 0.03, "all methods but CCSD(T) on a cluster and RPBE and ωB97M-V on a cluster": {"on_each_member's_sign": {"agree": 2, "disagree": 0}, "on_each_pair's_order": {"agree": 0, "disagree": 0, "too_close_to_tell": 1}}, "all methods": {"on_each_member's_sign": {"agree": 1, "disagree": 1}, "on_each_pair's_order": {"agree": 0, "disagree": 1}}, "HSE06-D3(BJ) against r²SCAN+rVV10": {"on_each_member's_sign": {"agree": 2, "disagree": 0}, "on_each_pair's_order": {"agree": 1, "disagree": 0}, "mean_difference": 0.005, "mean_absolute_difference_as_percent_of_the_mean_size": 4.7, "mean_absolute_difference_in_changes_between_members_as_percent_of_their_mean_size": 37.5}, "rev-vdW-DF2 against r²SCAN+rVV10": {"on_each_member's_sign": {"agree": 2, "disagree": 0}, "on_each_pair's_order": {"agree": 0, "disagree": 0, "too_close_to_tell": 1}, "mean_difference": 0.035, "mean_absolute_difference_as_percent_of_the_mean_size": 10.9, "mean_absolute_difference_in_changes_between_members_as_percent_of_their_mean_size": 62.5}, "CCSD(T) on a cluster against r²SCAN+rVV10": {"on_each_member's_sign": {"agree": 2, "disagree": 0}, "on_each_pair's_order": {"agree": 1, "disagree": 0}, "mean_difference": 0.02, "mean_absolute_difference_as_percent_of_the_mean_size": 6.2, "mean_absolute_difference_in_changes_between_members_as_percent_of_their_mean_size": 25.0}, "RPBE against r²SCAN+rVV10": {"on_each_member's_sign": {"agree": 1, "disagree": 1}, "on_each_pair's_order": {"agree": 0, "disagree": 1}, "mean_difference": 0.355, "mean_absolute_difference_as_percent_of_the_mean_size": 110.9, "mean_absolute_difference_in_changes_between_members_as_percent_of_their_mean_size": 362.5}, "ωB97M-V on a cluster against r²SCAN+rVV10": {"on_each_member's_sign": {"agree": 2, "disagree": 0}, "on_each_pair's_order": {"agree": 1, "disagree": 0}, "mean_difference": 0.005, "mean_absolute_difference_as_percent_of_the_mean_size": 1.6, "mean_absolute_difference_in_changes_between_members_as_percent_of_their_mean_size": 12.5}}}, {"quantity": "the reaction energy, in eV", "methods_and_checks": ["Plane-wave PAW DFT on slabs in VASP 6.6.1, with no zero-point terms. A learned potential proposed the structures, r²SCAN+rVV10 converged them, and any other method is a single point on those. This sort of step missed our check against measurements. Against 4 measured apparent activation energies, of silanes with silica's OH and of water with Al–CH₃, with zero-point terms added, r²SCAN+rVV10 was off by 0.27 eV on average (31% of their mean size), and too low in 2. On the same structures the error was 0.26 eV (30%) in HSE06-D3(BJ), 0.28 eV (33%) in rev-vdW-DF2, 0.48 eV (56%) in RPBE. Of 5 differences over 0.3 eV between those cases, r²SCAN+rVV10 had the right sign in 3, and was off by 0.45 eV (55%) on average. One reference was measured in supercritical CO₂, and one is our slope through two measured rates. No barrier of a metal precursor, or on a nitride, was checked. As a rough test of energies, one molecule's ligand exchanges in r²SCAN+rVV10 released this share of a whole cycle's measured heat, which includes the film's condensation: 72% for Al₂O₃. These checks, and any counts of repeated searches, are from calculations in our DFT code, another code. On our DFT code's structures for 81 cases, VASP's barriers and energies differed from that code's by a mean 0.016 eV in r²SCAN+rVV10 (1.4% of their mean size), by 0.009 eV or less in HSE06-D3(BJ) and RPBE (under 1%), and by 0.031 eV in rev-vdW-DF2 (3%). In the 38 quickest of 64 cases that were repeated whole, r²SCAN+rVV10's values differed by a median 0.013 eV (1%). But three of those searches ended with another path or site, and had values up to fourfold, or 1.5 eV, apart. RPBE has no dispersion term, so can put a state that dispersion binds, as it does a large adsorbed molecule, far too high. The methods' agreement is therefore also counted without it. A value “on a cluster” is a hybrid's on the slab, corrected to the named method on a cluster that is cut from it, and so isn't independent of that hybrid's."], "members": [{"member": "NMe₂", "r²SCAN+rVV10": 0.12, "CCSD(T) on a cluster": 0.13, "HSE06-D3(BJ)": 0.12, "rev-vdW-DF2": 0.13, "RPBE": -0.18, "ωB97M-V on a cluster": 0.12}, {"member": "SiH₃", "r²SCAN+rVV10": -0.57, "CCSD(T) on a cluster": -0.59, "HSE06-D3(BJ)": -0.42, "rev-vdW-DF2": -0.48, "RPBE": -0.37, "ωB97M-V on a cluster": -0.61}], "agreement": {"margin": 0.03, "all methods but CCSD(T) on a cluster and RPBE and ωB97M-V on a cluster": {"on_each_member's_sign": {"agree": 2, "disagree": 0}, "on_each_pair's_order": {"agree": 1, "disagree": 0}}, "all methods": {"on_each_member's_sign": {"agree": 1, "disagree": 1}, "on_each_pair's_order": {"agree": 1, "disagree": 0}}, "HSE06-D3(BJ) against r²SCAN+rVV10": {"on_each_member's_sign": {"agree": 2, "disagree": 0}, "on_each_pair's_order": {"agree": 1, "disagree": 0}, "mean_difference": 0.075, "mean_absolute_difference_as_percent_of_the_mean_size": 21.7, "mean_absolute_difference_in_changes_between_members_as_percent_of_their_mean_size": 21.7}, "rev-vdW-DF2 against r²SCAN+rVV10": {"on_each_member's_sign": {"agree": 2, "disagree": 0}, "on_each_pair's_order": {"agree": 1, "disagree": 0}, "mean_difference": 0.05, "mean_absolute_difference_as_percent_of_the_mean_size": 14.5, "mean_absolute_difference_in_changes_between_members_as_percent_of_their_mean_size": 11.6}, "CCSD(T) on a cluster against r²SCAN+rVV10": {"on_each_member's_sign": {"agree": 2, "disagree": 0}, "on_each_pair's_order": {"agree": 1, "disagree": 0}, "mean_difference": -0.005, "mean_absolute_difference_as_percent_of_the_mean_size": 4.3, "mean_absolute_difference_in_changes_between_members_as_percent_of_their_mean_size": 4.3}, "RPBE against r²SCAN+rVV10": {"on_each_member's_sign": {"agree": 1, "disagree": 1}, "on_each_pair's_order": {"agree": 1, "disagree": 0}, "mean_difference": -0.05, "mean_absolute_difference_as_percent_of_the_mean_size": 72.5, "mean_absolute_difference_in_changes_between_members_as_percent_of_their_mean_size": 72.5}, "ωB97M-V on a cluster against r²SCAN+rVV10": {"on_each_member's_sign": {"agree": 2, "disagree": 0}, "on_each_pair's_order": {"agree": 1, "disagree": 0}, "mean_difference": -0.02, "mean_absolute_difference_as_percent_of_the_mean_size": 5.8, "mean_absolute_difference_in_changes_between_members_as_percent_of_their_mean_size": 5.8}}}]}